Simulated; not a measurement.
{"formula": "PbGa2O4", "space_group": "Ama2", "property": "electronic permittivity and Born charges", "method": {"name": "HSE06 perturbation theory, with the ions held, on the structure from r²SCAN", "program": "dft", "known_error": "In our tests of HSE06 on 19 crystals without moments, the electronic permittivity was typically 2% from the measured one, and at worst 35% too low."}, "notes": ["The indices and the reflectance, at normal incidence, hold well below the gap and above the vibrations, and the polarisability is by Clausius and Mossotti's relation. A single permittivity is a mean over directions, and the single index and the reflectance follow from the mean electronic permittivity. The principal indices are listed lowest first, and the birefringence is their spread.", "Tensors have x along a and y in the plane of a and b, and a Born tensor is that of the atom at its site's listed position, with a row for each direction of the field. An element's sites are numbered in the structure's order.", "The structure's stability wasn't tested in HSE06.", "The values leave out spin–orbit coupling.", "The remaining notes are on the crystal's structure and ground state.", "The gap in r²SCAN is typically 20 to 30% too narrow, by our tests.", "With spin–orbit coupling a gap in r²SCAN is usually too narrow, so it needn't be nearer the real one than the gap without."], "structure": {"cell": {"a": 8.587, "b": 9.433, "c": 5.236}, "sites": [["Pb", "4b", 0.25, 0.028, 0], ["Ga", "8c", 0.0524, 0.1726, 0.4635], ["O", "4a", 0, 0, 0.3268], ["O", "4b", 0.25, 0.1898, 0.3223], ["O", "8c", 0.0608, 0.1839, 0.8125]], "relaxed_in": "r²SCAN", "starting_structure": "a measured one from the Crystallography Open Database"}, "values": {"electronic_permittivity": 3.66, "refractive_index": 1.91, "principal_refractive_indices": [1.896, 1.912, 1.932], "birefringence": 0.036, "reflectance_below_the_gap": 0.098, "electronic_polarisability_Å3_per_formula_unit": 11.9, "electronic_permittivity_tensor": [[3.65, 0, 0], [0, 3.6, 0], [0, 0, 3.73]], "born_charges_e": [{"site": "Pb", "mean": 2.99, "tensor": [[3.46, 0, 0], [0, 2.75, -0.11], [0, 0, 2.78]]}, {"site": "Ga", "mean": 2.84, "tensor": [[2.65, -0.04, 0.06], [-0.11, 2.87, 0.12], [-0.07, 0.08, 3.0]]}, {"site": "O1", "mean": -2.16, "tensor": [[-2.12, -0.48, 0], [-0.75, -2.44, 0], [0, 0, -1.94]]}, {"site": "O2", "mean": -2.21, "tensor": [[-2.62, 0, 0], [0, -1.89, -0.68], [0, -0.74, -2.13]]}, {"site": "O3", "mean": -2.15, "tensor": [[-2.01, 0.83, -0.01], [0.65, -2.08, -0.08], [-0.15, 0.17, -2.36]]}]}, "ground_state": {"method": "r²SCAN", "program": "dft", "energy_above_hull_meV_per_atom": 1, "magnetic_order": "none"}, "run_times": {"this_property": ["HSE06 single point (14 atoms, 18 k-points): 14 s on 16 vCPUs (AMD EPYC).", "HSE06 DFPT permittivity and Born charges with their ground state (14 atoms, 18 k-points, further k-points of its own for the field's response): 44 s on 16 vCPUs (AMD EPYC).", "Together these used 15 vCPU-minutes."]}}